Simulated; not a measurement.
{"property": "how strain changes a hop's barrier", "host": "zinc-blende BN", "formula": "BN", "defect": "an interstitial Sn", "symbol": "Sn_i", "method": "Plane-wave PAW DFT, in a supercell of 256 sites with one k-point away from Γ, Gaussian smearing of 0.01 eV and no symmetry, at 0 K and without vibrations, dispersion or spin–orbit coupling. The starts are the lowest form and the highest saddle of the lowest path for long-range travel that a search with elastic bands had found in r²SCAN, without strain and with an older build. r²SCAN relaxed the atoms to 0.005 eV/Å without strain, and to 0.01 at each strain of the series. The saddle, to twice those forces, came from a minimum-mode search that tested its curvature and order once but not its ends, and was mostly followed by relaxations across that mode and our own Newton steps along it. HSE06 and PBEsol each moved the atoms again, without strain. Each method has its own lattice and elastic constants, and its cutoff's middle is 570 eV in r²SCAN, 510 eV in HSE06 and 510 eV in PBEsol. Each relaxed cell was searched for lower electronic states. A strained one starts from the unstrained structure and magnetic order, so another form may come lower under strain. Dipoles come from the stress less the perfect supercell's, averaged over the defect's own symmetry. Charged formation energies have Kumagai and Oba's correction, with r²SCAN's static permittivity and its slope in the strain. Their dipoles take the band edge's own slope, in place of the program's estimated offset. A barrier is a plain difference of energies.", "known_error": "This kind missed its check against measurements. The main methods missed five measured migration volumes, all small, by 93% of their mean size on average. Only one was in a host with a gap, germanium, where r²SCAN has the right sign but over twice the size. No saddle's anisotropy was checked. A migration volume can depend on the supercell's size, mostly in oxides and Ge. In r²SCAN a larger supercell changed 13 of 77 migration volumes by over 10% and 0.5 Å³, with a median of 19% among those. Ten of them were among the 32 in oxides, and two among the five in Ge.", "definitions": "Strain and stress are positive in tension. The conventional cell's a lies along x and its b in the plane of x and y, and tensors are listed as xx, yy, zz, yz, xz and xy. The elastic dipole is minus the formation energy's slope in the strain, with the atoms' chemical potentials fixed. The relaxation volume is that energy's slope in the pressure, where 1 Å³ is 6.24 meV/GPa. It's the crystal's change of volume at a fixed number of sites. An atom's listed neighbours are only its nearest, and may leave out bonds that are over about a tenth longer. A charged defect's values depend on where its electrons go, and have the Fermi level tied to the valence band's top unless they name the conduction band. Where a strain splits either edge, dipoles and slopes take its mean. The barrier is the saddle's energy over the lowest form's, which needn't lie beside it, and leaves out the defect's formation. The migration dipole is the saddle's less the mean over the lowest form's orientations, and a positive migration volume means that pressure raises the barrier. Under biaxial strain the crystal is a film on the named plane with a free face, and under uniaxial stress a bar along the named direction with free sides, both by linear elasticity. Slopes are for the printed orientation under each equivalent plane or direction. The series takes at each sign the one that lowers the energy most, as if the defect could turn, and does so for the form and the saddle separately, so it gives the easiest copy of this hop, which needn't be enough for long-range travel. The barrier's slopes hold only while a strain splits the lowest form's orientations by less than kT.", "notes": ["In its lowest form the added Sn has taken a site of B, and the lattice nearby has made room for the B that it ousted.", "Another saddle on the path lay within 0.15 eV of this one, and could become the highest under strain.", "This charge needn't be the stable one at a given Fermi level.", "The series changes the barrier by more than the margin at which the search met another path's top. No such rival was strained, so at the larger strains this needn't be the barrier to travel."], "host_crystal": {"space_group": "F-43m", "a_b_c_Å": {"r²SCAN": [3.61, 3.61, 3.61], "HSE06": [3.596, 3.596, 3.596], "PBEsol": [3.606, 3.606, 3.606]}, "volume_per_atom_Å3": {"r²SCAN": 5.88, "HSE06": 5.81, "PBEsol": 5.86}, "bulk_modulus_GPa": {"r²SCAN": 390, "HSE06": 404, "PBEsol": 386}, "elastic_constants_in_r²SCAN_GPa": {"C11": 823, "C12": 174, "C44": 467}, "band_gap_eV": {"r²SCAN": 5.0, "HSE06": 5.8, "PBEsol": 4.29}, "gap_under_pressure_meV_per_GPa": {"r²SCAN": 3.3, "HSE06": 3.3, "PBEsol": 2.7}}, "lowest_form": {"charge": 2, "net_spin_μB": 0, "structure_in_r²SCAN": {"point_group_within_0.04_Å": "m", "in_words": "One Sn has 4 N at 1.90 to 1.92 Å, and lies on a site of B, which in the perfect crystal has 4 neighbours at a mean 1.56 Å. One B lies between the sites, with 2 N at 1.36 to 1.42 Å and 1 B at 1.45 Å. One B lies between the sites, with 2 N at 1.43 Å and 1 B at 1.45 Å. A site of B, which in the perfect crystal has 4 neighbours at a mean 1.56 Å, is empty, with 4 N at 1.68 to 1.91 Å from its middle. The host's other largest moves are N by 0.47 Å, N by 0.36 Å, N by 0.33 Å and N by 0.33 Å.", "nearest_atoms_Å": ["Sn -1.36 -0.01 -1.36", "B 0.55 -0.71 0.55", "B 0.43 0.73 0.43", "N 1.44 -1.19 1.44", "N -0.36 -1.32 -0.36", "N -0.63 1.12 1.30", "N 1.30 1.12 -0.63", "N -2.47 -1.08 -2.47", "N -0.34 1.10 -2.50", "N -2.50 1.10 -0.34"]}, "elastic_dipole_eV": {"r²SCAN": [57.1, 84.8, 57.1, -7.9, -1.0, -7.9], "HSE06": [57.6, 84.6, 57.6, -8.2, -0.9, -8.2], "PBEsol": [55.8, 80.7, 55.8, -8.5, -1.1, -8.5]}, "relaxation_volume_Å3": {"r²SCAN": 27.2, "HSE06": 26.4, "PBEsol": 26.6}, "relaxation_volume_with_the_Fermi_level_at_the_conduction_band_Å3": {"r²SCAN": 28.3, "HSE06": 27.5, "PBEsol": 27.5}}, "saddle": {"charge": 2, "net_spin_μB": 0, "structure_in_r²SCAN": {"point_group_within_0.04_Å": "1", "in_words": "One Sn lies between the sites, with 3 N at 1.86 to 2.03 Å, 1 B at 1.90 Å, 2 B at 2.06 to 2.10 Å, 1 N at 2.21 Å and 2 B at 2.38 to 2.42 Å. One N lies between the sites, with 3 B at 1.45 to 1.56 Å and 1 Sn at 1.86 Å. One B lies between the sites, with 2 N at 1.35 to 1.46 Å and 1 N at 1.61 Å. A site of N, which in the perfect crystal has 4 neighbours at a mean 1.56 Å, is empty, with 2 B at 1.67 to 1.79 Å and 1 B at 2.03 Å from its middle. A site of B, which in the perfect crystal has 4 neighbours at a mean 1.56 Å, is empty, with 1 N at 1.54 Å and 2 N at 1.79 to 1.91 Å from its middle. The host's other largest moves are B by 0.53 Å, N by 0.36 Å, B by 0.34 Å and N by 0.34 Å.", "nearest_atoms_Å": ["B 0.07 -0.31 1.02", "N 0.91 0.20 -0.06", "Sn -0.80 0.12 -0.79", "N 0.45 -1.55 1.40", "B 1.46 1.43 0.49", "N -1.32 0.45 1.34", "B 1.47 -0.53 -1.32", "N -1.65 -1.56 -0.71", "B -0.67 1.84 -1.59", "N -1.66 0.38 -2.62", "B -2.61 -0.58 -1.62", "B -2.42 1.47 0.33"]}, "Bader_charges_and_volumes_in_r²SCAN": "Sn +1.95 e and 8.8 Å³; N -2.20 e and 8.9 Å³; B +2.20 e and 1.5 Å³", "elastic_dipole_eV": {"r²SCAN": [74.1, 72.4, 64.0, -2.6, 39.4, -1.5], "HSE06": [74.2, 72.3, 64.3, -2.5, 39.6, -1.5], "PBEsol": [71.5, 70.7, 62.0, -0.7, 36.6, -1.1]}, "relaxation_volume_Å3": {"r²SCAN": 28.8, "HSE06": 27.8, "PBEsol": 28.2}, "relaxation_volume_with_the_Fermi_level_at_the_conduction_band_Å3": {"r²SCAN": 29.9, "HSE06": 28.9, "PBEsol": 29.1}}, "hop": {"largest_moves_between_its_ends": "B by (0.6, 2.8, 1.8) Å, Sn by (0.4, 1.2, -0.9) Å and B by (-0.7, -0.1, -0.7) Å", "barrier_eV": {"r²SCAN": 7.05, "HSE06": 7.14, "PBEsol": 6.55}, "migration_dipole_eV": {"r²SCAN": [7.8, 6.0, -2.4, -2.6, 39.4, -1.5], "HSE06": [7.6, 5.7, -2.4, -2.5, 39.6, -1.5], "PBEsol": [7.4, 6.7, -2.1, -0.7, 36.6, -1.1]}, "migration_volume_Å3": {"r²SCAN": 1.6, "HSE06": 1.4, "PBEsol": 1.7}, "slopes_of_the_barrier": {"meV_per_%_of_biaxial_strain": {"(0 0 1)": {"r²SCAN": -148, "HSE06": -143, "PBEsol": -151}, "(0 1 0)": {"r²SCAN": -29, "HSE06": -28, "PBEsol": -23}, "(1 0 0)": {"r²SCAN": -4, "HSE06": 1, "PBEsol": -12}}, "meV_per_%_of_strain_under_uniaxial_stress": {"[1 1 0]": {"r²SCAN": -60, "HSE06": -57, "PBEsol": -65}, "[1 -1 0]": {"r²SCAN": -90, "HSE06": -87, "PBEsol": -87}, "[1 0 -1]": {"r²SCAN": 377, "HSE06": 378, "PBEsol": 351}, "[0 1 1]": {"r²SCAN": 23, "HSE06": 25, "PBEsol": 1}, "[0 1 -1]": {"r²SCAN": -27, "HSE06": -24, "PBEsol": -13}, "[1 0 1]": {"r²SCAN": -406, "HSE06": -406, "PBEsol": -374}}}, "classical_rates_with_an_assumed_prefactor_of_1e13_per_s": {"at_400_°C": {"log10_of_hops_per_s": {"r²SCAN": -39.8, "HSE06": -40.4, "PBEsol": -36.0}, "factor_at_1_GPa_of_pressure": {"r²SCAN": 0.84, "HSE06": 0.86, "PBEsol": 0.84}, "range_of_the_methods_in_decades": 4.4}}}, "agreement_of_the_methods": "Each of the defect's volumes and slopes has 3 methods. Of the 14 that aren't close to zero, they differ on the sign of 1 (the biaxial slope for the barrier on (1 0 0)), and their range is a median 8% of the largest size.", "series_in_r²SCAN": {"hydrostatic_pressure": {"volume_change_%": [-1.5, 0.0, 1.5], "pressure_GPa": [6.04, 0.0, -5.69], "lowest_form": {"mean_distance_from_Sn_to_its_4_nearest_N_Å": [1.898, 1.905, 1.913]}, "saddle": {"mean_distance_from_Sn_to_its_3_nearest_N_Å": [1.917, 1.927, 1.937]}, "barrier_eV": [7.112, 7.054, 6.996]}, "biaxial_strain_on_(0 0 1)_unless_another_is_named": {"strain_%": [-2.0, -1.0, 0.0, 1.0, 2.0], "stress_GPa": [-19.91, -9.59, 0.0, 8.9, 17.17], "volume_change_per_unit_strain": 1.58, "lowest_form": {"plane": ["(0 1 0)", "(0 1 0)", null, "(0 0 1)", "(0 0 1)"], "mean_distance_from_Sn_to_its_4_nearest_N_Å": [1.89, 1.897, 1.905, 1.913, 1.921]}, "saddle": {"plane": ["(1 0 0)", "(1 0 0)", null, "(0 0 1)", "(0 0 1)"], "mean_distance_from_Sn_to_its_3_nearest_N_Å": [1.904, 1.915, 1.927, 1.94, 1.956]}, "barrier_eV": [7.607, 7.325, 7.054, 7.04, 7.026]}, "uniaxial_stress_along_[1 1 0]_unless_another_is_named": {"strain_%": [-1.0, 0.0, 1.0], "stress_GPa": [-9.6, 0.0, 8.99], "volume_change_per_unit_strain": 0.79, "lowest_form": {"direction": ["[1 0 1]", null, "[1 -1 0]"], "mean_distance_from_Sn_to_its_4_nearest_N_Å": [1.901, 1.905, 1.91]}, "saddle": {"direction": ["[1 0 -1]", null, "[1 0 1]"], "mean_distance_from_Sn_to_its_3_nearest_N_Å": [1.926, 1.927, 1.933]}, "barrier_eV": [6.816, 7.054, 6.803]}}, "run_times": ["r²SCAN relaxation and search for lower states of the perfect supercell, in the DFT code (256 atoms): 100 s on 8 vCPUs (AMD EPYC).", "r²SCAN relaxation and search for lower states, in the DFT code (257 atoms): 198 s on 8 vCPUs (AMD EPYC 9755).", "r²SCAN relaxations and searches for lower states under strain of the perfect supercell, in the DFT code, 7 runs (256 atoms): 153 to 431 s each on 8 vCPUs (AMD EPYC).", "r²SCAN relaxations and searches for lower states under strain, in the DFT code (257 atoms): 1,236 s on 8 vCPUs (AMD EPYC 9755).", "r²SCAN saddle search and search for lower states, in the DFT code (257 atoms): 935 s on 8 vCPUs (AMD EPYC 9755).", "r²SCAN saddle searches and searches for lower states under strain, in the DFT code (257 atoms): 2,355 s on 8 vCPUs (AMD EPYC 9755).", "HSE06 relaxation and search for lower states of the perfect supercell, in the DFT code (256 atoms): 29 s on one H200.", "HSE06 relaxation and search for lower states, in the DFT code (257 atoms): 29 s on one H100.", "HSE06 saddle search and search for lower states, in the DFT code (257 atoms): 40 s on one H100.", "PBEsol relaxation and search for lower states of the perfect supercell, in the DFT code (256 atoms): 63 s on 8 vCPUs (AMD EPYC).", "PBEsol relaxation and search for lower states, in the DFT code (257 atoms): 98 s on 8 vCPUs (AMD EPYC 9755).", "PBEsol saddle search and search for lower states, in the DFT code (257 atoms): 157 s on 8 vCPUs (AMD EPYC 9755)."]}